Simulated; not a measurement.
{"formula": "InAlTe3", "space_group": "Cc", "property": "Pockels effect", "method": {"name": "r²SCAN perturbation theory for χ⁽²⁾, the Raman tensors and the Born charges, and r²SCAN+rVV10 finite displacements for the vibrations at Γ, in a clamped cell at 0 K and at low optical frequency", "program": "The DFT code, with our own scripts for combining those by Veithen, Gonze and Ghosez's formula", "known_error": "In our tests on three crystals whose gaps in r²SCAN are under 1.5 eV, CdSe's r was 0.9 times the measured one, GaAs's 1.4 times, and CuCl's had the wrong sign."}, "notes": ["r is in Voigt's notation, with x along a, y along b and z normal to both. Symmetry gives the entries that aren't listed, and all change sign in the inverted crystal.", "Each largest value is over all polarisations of the light and directions of the field. The field's sense, which isn't given, is the one that makes r positive, and its parts' signs follow that.", "A field E changes the refractive index n by −n³rE/2.", "The electrons' and the ions' parts are given for the six largest entries only.", "The values leave out spin–orbit coupling.", "The remaining notes are on the crystal's structure and ground state.", "The gap in r²SCAN+rVV10 is typically 20 to 30% too narrow, by our tests.", "With spin–orbit coupling a gap in r²SCAN+rVV10 is usually too narrow, so it needn't be nearer the real one than the gap without."], "values": {"largest_r_pm_per_V": 17.0, "largest_n3r_pm_per_V": 431, "largest_n3r_over_the_permittivity_along_the_field_pm_per_V": 32.7, "of_the_largest_r": {"light_polarised": "along z", "field": "at θ = 1° from z and φ = 0° from x", "electrons_part_pm_per_V": 10.9, "ions_part_pm_per_V": 6.11, "clamped_permittivity_along_the_field": 13.3, "vibrations_that_give_most": [{"frequency_cm-1": 52, "part_pm_per_V": 3.74, "kinetic_energy": "73% on Te and 27% on In"}, {"frequency_cm-1": 39, "part_pm_per_V": 2.17, "kinetic_energy": "67% on Te and 31% on In"}]}, "of_the_largest_n3r_over_the_permittivity": {"light_polarised": "at θ = 3° from z and φ = 180° from x", "field": "at θ = 10° from z and φ = 0° from x", "refractive_index": 2.94, "r_pm_per_V": 16.8, "electrons_part_pm_per_V": 10.7, "ions_part_pm_per_V": 6.08, "clamped_permittivity_along_the_field": 13.0, "vibrations_that_give_most": [{"frequency_cm-1": 52, "part_pm_per_V": 3.79, "kinetic_energy": "73% on Te and 27% on In"}, {"frequency_cm-1": 39, "part_pm_per_V": 2.09, "kinetic_energy": "67% on Te and 31% on In"}]}, "r_pm_per_V": {"r33": 17.0, "r11": -5.84, "r62": 4.48, "r21": 4.29, "r23": -3.86, "r42": -3.8, "r13": -3.62, "r51": -2.87, "r31": 0.23, "r53": 0.03}, "electrons_parts_pm_per_V": {"r33": 10.9, "r11": -5.36, "r62": 3.65, "r21": 3.66, "r23": -2.88, "r42": -2.61}, "ions_parts_pm_per_V": {"r33": 6.11, "r11": -0.48, "r62": 0.83, "r21": 0.64, "r23": -0.98, "r42": -1.2}, "refractive_indices_for_light_polarised": {"at θ = 71° from z and φ = 0° from x": 2.807, "along b": 2.85, "at θ = 19° from z and φ = 180° from x": 2.951}}, "structure": {"cell": {"a": 7.405, "b": 13.027, "c": 7.349, "beta": 106.73}, "sites": [["In", "4a", 0, 0.2481, 0], ["Al", "4a", 0.0296, 0.4167, 0.5079], ["Te", "4a", 0.3629, 0.0712, 0.6335], ["Te", "4a", 0.3873, 0.4259, 0.6466], ["Te", "4a", 0.4001, 0.2603, 0.0996]], "relaxed_in": "r²SCAN+rVV10", "starting_structure": "a calculated one, made by putting other elements into a structure from the Materials Project or the Crystallography Open Database and relaxing it with the learned potential PET-OMat"}, "ground_state": {"method": "r²SCAN+rVV10", "program": "dft", "energy_above_hull_meV_per_atom": 0, "magnetic_order": "none"}, "notes_on_the_results": {"notes": ["The electrons' response keeps r²SCAN's own gap, which is about 1.2 eV on its k-mesh, though a mesh can miss the band edges. The cell is clamped, as above its acoustic resonances, so the part that a piezoelectric strain adds is left out.", "The product n³r is largest for about the same light and field as r."]}, "run_times": {"this_property": ["r²SCAN DFPT Raman tensors and χ⁽²⁾ with their ground state (10 atoms, 3×3×3 k-mesh, 7×7×7 k-mesh for the density and further k-points of its own for the field's response): 16 min on 16 vCPUs (Intel Xeon).", "r²SCAN+rVV10 finite-difference Γ-point phonons with their ground state (10 atoms, 45 k-points): 2.2 min on 16 vCPUs (Intel Xeon).", "r²SCAN DFPT permittivity and Born charges with their ground state (10 atoms, 45 k-points, 5×5×5 k-mesh for the density and further k-points of its own for the field's response): 5.2 min on 4 vCPUs (Intel Xeon 6975P-C).", "Together these used 5.1 vCPU-hours."]}}